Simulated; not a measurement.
{"formula": "NbO(AsO4)", "space_group": "Pna2_1", "property": "Bader charges", "method": {"name": "r²SCAN, with Bader's analysis of the density", "program": "our DFT code", "known_error": "In our tests on over 100 crystals, our DFT code's and VASP's mean charges of an element differed by 0.01 e in the median, and by about 0.3 e at most, in perchlorates, where our DFT code's match a calculation with all the electrons."}, "notes": ["Sites are numbered by element in the order of the structure's list, and are given only where an element's atoms differ by 0.05 e or more.", "A Bader charge is not an oxidation state: in a salt it's usually smaller, and in an alloy it also counts how the atoms share the space.", "Our own script averages the atoms' charges, and gives any maximum of the density on a bond between two like atoms of a non-metal or metalloid to those atoms.", "The remaining notes are on the crystal's structure and ground state.", "In a wide-gap oxide of Ti, V, Nb, Ta, Mo or W, the gap in r²SCAN is typically 0 to 15% below the measured edge of absorption, by our tests."], "values": {"mean_charges_e": {"Nb": 2.99, "As": 2.96, "O": -1.19}, "charges_of_unlike_sites_e": {"O1": -1.09, "O2": -1.21, "O3": -1.22, "O4": -1.22, "O5": -1.21}, "mean_basin_volumes_Å3": {"Nb": 8.9, "As": 7.8, "O": 16.8}}, "structure": {"cell": {"a": 11.647, "b": 6.798, "c": 5.426}, "sites": [["Nb", "4a", 0.0591, 0.1593, 0], ["As", "4a", 0.1541, 0.4686, 0.4791], ["O", "4a", 0.0101, 0.0314, 0.2897], ["O", "4a", 0.0853, 0.6842, 0.5049], ["O", "4a", 0.1123, 0.3106, 0.6968], ["O", "4a", 0.1339, 0.3798, 0.1958], ["O", "4a", 0.2049, 0.0129, 0.0116]], "relaxed_in": "r²SCAN", "starting_structure": "a guess, made by putting other elements into another crystal's structure, and relaxing or resizing it with learned potentials"}, "ground_state": {"method": "r²SCAN", "program": "our DFT code", "energy_above_hull_meV_per_atom": 7, "magnetic_order": "none"}, "notes_on_the_results": {"notes": ["The basins leave out 6% of the cell, where the density is under 0.001 electrons per bohr³.", "The remaining notes are on the crystal's structure and ground state.", "The crystal lies 7 meV per atom above another structure of this formula, one from OQMD in space group P4/n."]}, "run_times": {"this_property": ["Our DFT code, r²SCAN single point with Bader charges (28 atoms, 108 k-points): 23 s on 16 vCPUs (AMD EPYC)."]}}